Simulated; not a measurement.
{"formula": "Sc5Pd4Sn", "space_group": "P4/mmm", "property": "electric field gradients and quadrupole couplings", "method": {"name": "r²SCAN", "program": "dft", "known_error": "In our tests on 74 crystals, 83 quadrupole couplings of various elements lay typically 10% from the measured ones, and within 25% four times in five, though small ones can be far off."}, "notes": ["Spin–orbit coupling is left out, which can move the gradients at and beside Sn. In our tests it moved some heavy elements' by next to nothing, and Bi's in Bi₂Se₃ by over half."], "caution": "Some of these results are doubtful; see the notes after them.", "structure": {"cell": {"a": 3.295, "c": 17.355}, "sites": [["Sc", "1a", 0, 0, 0], ["Sc", "2g", 0, 0, 0.1895], ["Sc", "2g", 0, 0, 0.3789], ["Pd", "2h", 0.5, 0.5, 0.0935], ["Pd", "2h", 0.5, 0.5, 0.2826], ["Sn", "1d", 0.5, 0.5, 0.5]], "relaxed_in": "r²SCAN", "starting_structure": "a calculated one from the Alexandria database"}, "values": {"sites": null}, "ground_state": {"method": "r²SCAN", "program": "dft", "energy_above_hull_meV_per_atom": 44, "magnetic_order": "none"}, "notes_on_the_results": {"notes": ["The gradients are for atoms at rest. Vzz is the tensor's principal value of largest size, in 10²¹ V/m², and η its asymmetry. C_Q is the size of eQVzz/h, for ⁴⁵Sc, which has spin 7/2 and Q = −220 mb (Stone, IAEA, INDC(NDS)-0833, 2021). A site's number counts its element's sites in the structure's order. None is given as a value, since a gradient at Sc didn't settle.", "At Sc1, Vzz = +0.30 along c and η = 0, so ⁴⁵Sc has C_Q = 1.60 MHz and its highest NQR line at 0.343 MHz. A coarser mesh of k-points changes it by 16%.", "The gradient at Sc2 didn't settle, since its Vzz of about −0.08 changes by 0.06 on a coarser mesh of k-points.", "At Sc3, Vzz = −0.36 along c and η = 0, so ⁴⁵Sc has C_Q = 1.92 MHz and its highest NQR line at 0.412 MHz.", "Vzz at other sites: Pd1 −0.78, Pd2 +2.36, Sn −16.5.", "At another element's site that isn't called unsure, a coarser mesh of k-points may change the gradient by up to a quarter, or by 0.04 × 10²¹ V/m² where it is small."]}, "run_times": {"this_property": ["r²SCAN single point with electric field gradients, 2 runs (10 atoms): 11 s (1,024 k-points) and 19 s (2,166 k-points) on 16 vCPUs (AMD EPYC)."]}}